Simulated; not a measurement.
{"formula": "Zr2NiGeSi", "space_group": "C2/m", "property": "band gap", "method": {"name": "HSE06, without phonons or spin–orbit coupling", "program": "our DFT code", "known_error": "In our tests HSE06 closed several narrow gaps, of up to 0.3 eV, and an optical one of 0.75 eV. A zero can also be false where the real crystal has a lower symmetry."}, "values": {"band_gap_eV": 0.0}, "structure": {"cell": {"a": 9.855, "b": 3.923, "c": 9.591, "beta": 117.42}, "sites": [["Zr", "4i", 0.0037, 0, 0.1784], ["Zr", "4i", 0.1881, 0, 0.6021], ["Ni", "4i", 0.2884, 0, 0.1593], ["Ge", "4i", 0.3487, 0, 0.9367], ["Si", "4i", 0.4791, 0, 0.6164]], "relaxed_in": "r²SCAN", "starting_structure": "a calculated one, made by putting other elements into a structure from the Materials Project or the Crystallography Open Database and relaxing it with the learned potential PET-OMat"}, "ground_state": {"method": "r²SCAN", "program": "our DFT code", "energy_above_hull_meV_per_atom": 27, "band_gap_eV": 0.0, "magnetic_order": "none"}, "repeats": [{"of": "relaxation and ground state", "report": ["VASP relaxed Zr₂NiGeSi again in r²SCAN, from our DFT code's structure but with its own starting spins, with VASP's own PAW files and energies of the elements. Our DFT code's values are in brackets.", "It has space group C2/m, with a = 9.854 Å (9.855 Å), b = 3.923 Å (3.923 Å), c = 9.591 Å (9.591 Å), β = 117.44° (117.42°), and no atom shifted by more than 0.003 Å within the cell.", "Formation energy: −0.891 eV per atom (−0.889).", "Volume: 16.45 Å³ per atom (16.45).", "Gap in HSE06: 0.00 eV (0.00).", "Gap in r²SCAN: 0.00 eV (0.00)."], "run_times": {"this_calculation": ["The learned potential PET-OMat, finite-difference Hessian to precondition DFT's relaxation, 3 runs (10 atoms): 8 s each on 4 vCPUs (Intel Xeon), summing to 24 s.", "Our DFT code, HSE06 single point with band energies (10 atoms, 25 k-points, bands at 2 k-points): 13 s on 16 vCPUs (Intel Xeon)."]}}], "notes_on_the_results": {"notes": ["The remaining notes are on the crystal's structure and ground state.", "Another structure of this formula, one built by analogy with a form of Lu₂NiGeSi, in space group C2/m too but with its atoms arranged differently, lies 27 meV per atom below the crystal."]}, "run_times": {"this_property": ["Our DFT code, HSE06 single point with band energies (10 atoms, 120 k-points, bands at 12 k-points): 37 s on 16 vCPUs (Intel Xeon)."]}}